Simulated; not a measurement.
{"formula": "YBi(PO4)2", "space_group": "I-4m2", "property": "point defect", "of": {"defect": "interstitial H"}, "method": {"name": "r²SCAN supercell at one k-point, searched from several starting structures in PBEsol, corrected for its size, and set against HSE06's band edges", "program": "VASP 6.6.1, with our DFT code for the band edges and the permittivity, and pydefect 0.10.1 for the correction", "known_error": "Hydrogen's levels were 0.07 eV from measured ones on average in eight semiconductors, though in wide gaps it came out deep where a shallow state is also seen; formation energies were 0.5 eV off for Schottky and Frenkel pairs, nearly all in halides, and a like calculation of neutral oxygen vacancies was 0.8 eV off."}, "notes": ["Charges from +1 to −1 were calculated, in a supercell of 72 atoms whose images lie 9.9 Å apart. There, at one mean-value k-point, away from Γ, VASP relaxed twelve defect structures with PBEsol, and then, with r²SCAN, the best at each charge that the defect held. A relaxation stops, often at its first step in the second functional, once it is predicted to gain under 4 meV more in the first or 8 meV in the second, and that gain is counted. One that runs out of steps may have up to 50 meV left. The size correction (after Kumagai and Oba) uses a static permittivity of 13.4 to 16.6 by axis.", "Only its likeliest places were calculated, so a lower one may have been missed. Only the nearest neighbours are listed, so longer bonds may be left out. In such a compound of Bi, HSE06's gap may be too wide as well as too narrow, and the levels' depths err with it. The edges' error also passes into the formation energies of charged states, and of those with a shallow or localised carrier.", "The remaining notes are on the crystal's structure and ground state.", "With spin–orbit coupling a gap in r²SCAN is usually too narrow, so it needn't be nearer the real one than the gap without."], "structure": {"cell": {"a": 7.015, "c": 6.11}, "sites": [["Y", "2a", 0, 0, 0], ["Bi", "2c", 0, 0.5, 0.25], ["P", "2b", 0, 0, 0.5], ["P", "2d", 0, 0.5, 0.75], ["O", "8i", 0.1696, 0, 0.6606], ["O", "8i", 0.3247, 0, 0.0966]], "relaxed_in": "r²SCAN", "starting_structure": "a calculated one, made by putting other elements into a structure from the Materials Project or the Crystallography Open Database and relaxing it with the learned potential PET-OMat"}, "values": {"host_band_gap_eV": 6.24, "stable_charges": [1, -1], "transition_levels": [{"charges": "+1/-1", "above_valence_band_eV": 3.88, "below_conduction_band_eV": 2.36}], "formation_energy_with_fermi_level_at_valence_band_top_eV": {"+1": -1.46, "-1": 6.3}, "formation_energy_with_fermi_level_in_mid_gap_eV": 1.66, "growth_for_these_energies": {"favours_the_defect": "most", "chemical_potentials_from_elements_at_0_K_eV": {"H": -0.71}, "in_equilibrium_with": ["H₂ gas at 1000 K and 1 bar"]}}, "ground_state": {"method": "r²SCAN", "program": "our DFT code", "energy_above_hull_meV_per_atom": 22, "magnetic_order": "none"}, "notes_on_the_results": {"notes": ["Aligned by the mean electrostatic potential, HSE06's valence-band top lies 0.58 eV below r²SCAN's, and its conduction-band bottom 0.23 eV above r²SCAN's, whose gap is 5.43 eV with the supercell's settings. These values leave out spin–orbit coupling, which narrows the ground state's gap by 1.26 eV. Unless it is said below, a deep level stays put while those edges move, so its depth changes by that edge's shift.", "The level (+1/−1) takes more than one electron at once (negative U), and there the charge 0 lies 1.12 eV higher.", "At a charge of +1, it has 1 O at 1.03 Å. At a charge of −1, it has 1 Bi at 1.89 Å, 1 Y at 2.24 Å and 1 O at 2.26 Å.", "With the Fermi level at the valence-band top, the formation energy is 3.54 eV at a charge of 0. By these runs that charge is never stable.", "H₂ is taken as no richer than at 1000 K and 1 bar, and all else is at 0 K. Steam and hydrogen's other gaseous compounds are counted only as solids at 0 K, so in a crystal that hydrogen reduces easily the true formation energy is higher. With the Fermi level less than 1.46 eV above the valence-band top its energy is below zero, so it would form until it had pushed the Fermi level back.", "The remaining notes are on the crystal's structure and ground state.", "Without spin–orbit coupling, a wide gap in r²SCAN of an oxide of Bi is typically within about 10% of the measured edge of absorption."]}, "run_times": {"this_property": ["Our DFT code, r²SCAN single point (12 atoms, 4×4×4 k-mesh): 8 s on 4 vCPUs (AMD EPYC).", "Our DFT code, HSE06 single point with band energies (12 atoms, 32 k-points, bands at 2 k-points): 12 s on 16 vCPUs (AMD EPYC).", "Our DFT code, r²SCAN single point with band energies (12 atoms, 5×5×5 k-mesh, bands at 4 k-points): 9 s on 4 vCPUs (Intel Xeon).", "Our DFT code, r²SCAN DFPT Γ-point phonons, permittivity and Born charges with their ground state (12 atoms, 4×4×4 k-mesh, further k-points of its own for the field's response): 21 s on 16 vCPUs (AMD EPYC).", "pydefect, finite-size charge corrections, 12 runs: 2 to 3 s each on 4 vCPUs (AMD EPYC), summing to 28 s.", "Its runs, timed or not, include those on the perfect crystal, and any on an element, but not those behind its hull of competing phases."]}}